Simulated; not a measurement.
{"formula": "MgZr3", "space_group": "I4/mmm", "property": "plasma frequency and Fermi velocity", "method": {"name": "r²SCAN", "program": "The DFT code and BoltzTraP2 26.3.1", "known_error": "In our tests on 28 metals, its plasma frequencies missed the measured ones by 13% in the median and were mostly too high, most of all in the magnets Fe and FeSn, at 1.7 and 2.6 times the measured."}, "notes": ["BoltzTraP2 interpolated the bands from 1826 irreducible k-points. The sums over the Fermi surface are at 300 K, without spin–orbit coupling. The plasma frequency is Drude's, unscreened. All electrons are taken to have one mean free path λ, which isn't calculated. Correlations that make electrons heavier are left out."], "caution": "The crystal's structure or ground state is in some doubt; see the notes after the results.", "values": {"plasma_frequency_eV": 2.17, "rms_fermi_velocity_1e5_m_per_s": 2.38, "resistivity_times_mean_free_path_1e-16_ohm_m2": 27.6, "lowest_plasma_frequency_eV": 2.08, "highest_plasma_frequency_eV": 2.21, "resistivity_times_mean_free_path_along_best_axis_1e-16_ohm_m2": 25.9, "resistivity_times_mean_free_path_along_worst_axis_1e-16_ohm_m2": 31.5}, "structure": {"cell": {"a": 4.464, "c": 18.032}, "sites": [["Mg", "4e", 0, 0, 0.1246], ["Zr", "4c", 0, 0.5, 0], ["Zr", "4d", 0, 0.5, 0.25], ["Zr", "4e", 0, 0, 0.3753]], "relaxed_in": "r²SCAN", "starting_structure": "a calculated one from the Alexandria database"}, "ground_state": {"method": "r²SCAN", "program": "dft", "energy_above_hull_meV_per_atom": 51, "magnetic_order": "none"}, "notes_on_the_results": {"notes": ["The plasma frequency is 2.21 eV in the ab plane and 2.08 along c, with a root mean square of 2.17. On their own k-mesh, these sums have 0.72 states per eV and atom at the Fermi level.", "The resistivity times λ is 25.9 × 10⁻¹⁶ Ω m² in the ab plane and 31.5 along c, with a harmonic mean of 27.6.", "The remaining notes are on the crystal's structure and ground state.", "Another structure of this formula, one from Alexandria in space group P4/mmm, lies 16 meV per atom below the crystal."]}, "run_times": {"this_property": ["r²SCAN single point with band energies, 2 runs (8 atoms, 243 k-points): 19 s (bands at 60 k-points) and 21 s (bands at 108 k-points) on 4 vCPUs (Intel Xeon).", "r²SCAN single point with band energies, 7 runs (8 atoms, 243 k-points): from 5 s (bands at 264 k-points) to 22 s (bands at 1,826 k-points) on 16 vCPUs, summing to 79 s.", "BoltzTraP2, band interpolation and Boltzmann transport, 5 runs (8 atoms, 8 bands): from 3 s (60 irreducible k-points) to 26 s (1,826 irreducible k-points) on 4 vCPUs (AMD EPYC), summing to 45 s.", "Together these used 27 vCPU-minutes."]}}